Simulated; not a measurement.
{"formula": "Ti(AsO4)F", "space_group": "C2/c", "property": "relaxed structure and formation energy", "method": {"name": "r²SCAN", "program": "dft", "known_error": "On oxides and halides in our tests, it missed measured formation enthalpies by 0.07 eV per atom and volumes by 1% on average. Its competing phases and elements may have used one too. Put on one zero, their energies agreed within 0.13 meV per atom in nine of ten, but about one magnetic run in fifty ended in another state."}, "notes": ["A learned potential took the relaxation's first steps, and DFT finished it. No distortion of lower symmetry was looked for, except any that an order of spins or orbitals brings, so the crystal may be unstable against one.", "The hull is built from a list of measured and predicted phases of these elements, in the same method. Most of those were relaxed by a learned potential and then loosely by DFT, which in a few left the potential's cell as it was.", "In our tests the cohesive energies of 22 transition metals missed by 0.4 eV per atom on average, and a compound carries its elements' errors in proportion.", "A label such as O1 counts that element's sites, in the structure's order.", "Our list of phases has no other structure of this formula, so none was compared.", "In a wide-gap oxide of Ti, V, Nb, Ta, Mo or W, the gap in r²SCAN is typically 0 to 15% below the measured edge of absorption, by our tests."], "values": {"formation_energy_eV_per_atom": -2.377, "energy_above_hull_meV_per_atom": 0, "cohesive_energy_eV_per_atom": 5.2, "band_gap_eV": 3.26, "gap_is_direct": false, "least_direct_gap_eV": 3.45, "density_g_per_cm3": 3.81, "volume_Å3_per_atom": 12.82, "magnetic_order": "none", "dimensions_of_bonding": 3, "is_polar": false, "nearest_neighbours_Å": {"As–O": 1.67, "Ti–O": 1.9, "Ti–F": 1.96}, "neighbours": {"Ti": "4 O (2 at 1.90 and 2 at 1.92 Å) and 2 F at 1.96 Å [TiO₄F₂ octahedron]", "As": "4 O (2 at 1.67 and 2 at 1.69 Å) [AsO₄ tetrahedron]", "O1": "1 As at 1.67 Å and 1 Ti at 1.92 Å (As–O–Ti 139°)", "O2": "1 As at 1.69 Å and 1 Ti at 1.90 Å (As–O–Ti 140°)", "F": "2 Ti at 1.96 Å (150° apart)"}, "shortest_distances_of_other_pairs_Å": {"Ti–Ti": 3.78}, "lowest_mixture_of_other_formulas": [{"formula": "TiAs2O7", "space_group": "P2_1/c", "share_of_atoms": 0.714, "formation_energy_eV_per_atom": -1.896, "structure_is_from": "the Materials Project"}, {"formula": "TiOF2", "space_group": "P3_121", "share_of_atoms": 0.286, "formation_energy_eV_per_atom": -3.565, "structure_is_from": "our own calculations"}], "energy_above_that_mixture_meV_per_atom": -4}, "structure": {"cell": {"a": 7.58, "b": 7.289, "c": 7.474, "beta": 119.65}, "sites": [["Ti", "4c", 0.25, 0.25, 0], ["As", "4e", 0, 0.1342, 0.25], ["O", "8f", 0.1156, 0.2702, 0.1589], ["O", "8f", 0.1716, -0.0007, 0.9412], ["F", "4e", 0, 0.6797, 0.25]], "relaxed_in": "r²SCAN", "before_relaxation": {"source": "a guess, made by putting other elements into another crystal's structure, and relaxing or resizing it with learned potentials", "space_group": "C2/c", "cell": {"a": 7.532, "b": 7.439, "c": 7.502, "beta": 119.45}, "sites": [["Ti", "4c", 0.25, 0.25, 0], ["As", "4e", 0, 0.1282, 0.25], ["O", "8f", 0.1126, 0.2634, 0.1564], ["O", "8f", 0.1733, 0.0038, 0.9381], ["F", "4e", 0, 0.6803, 0.25]]}}, "notes_on_the_results": {"notes": ["Through its 4 O and 2 F, Ti shares corners with 2 Ti (Ti–F–Ti 150°) and 4 As. Through its 4 O, As shares corners with 4 Ti.", "The formation energy is relative to ω-Ti (lower in r²SCAN than its usual form), black As (not its usual form), O₂ molecules and F₂ molecules.", "The relaxed crystal is itself among the listed phases, one built by analogy with a form of TiPO₄F.", "No moments survive from a start with parallel spins.", "The band gap is indirect, from Γ to the zone-boundary point k = (0, 1, 0). The least direct gap lies at Γ. Here k is in the reciprocal axes of the conventional cell."]}, "run_times": {"relaxation_and_ground_state": ["The learned potential PET-MAD, first guess at the structure, which DFT may not use (14 atoms): 9 s on 4 vCPUs (Intel Xeon).", "r²SCAN single point, 2 runs (14 atoms): 16 s (54 k-points, spin-polarised) and 18 s (200 k-points) on 4 vCPUs (AMD EPYC).", "r²SCAN relaxation (14 atoms, 54 k-points, 6 steps): 9 s on 16 vCPUs (AMD EPYC).", "r²SCAN single point with band energies (14 atoms, 63 k-points, bands at 90 k-points): 7 s on 16 vCPUs (AMD EPYC).", "r²SCAN single point with band energies (14 atoms, 63 k-points, bands at 10 k-points): 8 s on 4 vCPUs (AMD EPYC).", "Together these used 7.7 vCPU-minutes."]}}